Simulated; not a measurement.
{"series": "EtCpH* → (EtCp)* + H* (EtCpH is 1-ethylcyclopentadiene, C7H10) (EtCp is ethylcyclopentadienyl, C7H9), on the clean faces of conductors", "what_changes": "the face", "about": "These values are gathered from the members' own records, and the series may have further members that aren't given here. A pair of members is compared in the methods that have both. The methods disagree on it if two put it in opposite orders, each by more than any stated margin, and it's otherwise too close to tell if one is within that margin. Signs are counted likewise. A percentage is null where the mean size is within the margin. Agreement between methods doesn't show that they're right.", "quantities": [{"quantity": "the reaction's energy, in eV", "methods_and_checks": ["Plane-wave PAW DFT. rev-vdW-DF2 made the structures and vibrations, from starts that learned potentials proposed, and r²SCAN+rVV10, optB88-vdW and RPBE are single points on those structures. optB88-vdW is close kin to rev-vdW-DF2, so their agreement shows little, and RPBE has no dispersion, so it binds large fragments too weakly. A star marks what is adsorbed. Each fragment is alone in its cell on a clean face, where a film that grows is crowded and rough. Energies are electronic, with no zero-point energy unless they say so. Against 9 binding energies of H, O and small molecules on Ru, Rh and Ir, derived from measurements, the mean absolute error was 0.33 eV (29% of the mean size) in rev-vdW-DF2, 0.49 (43%) in r²SCAN+rVV10, 0.33 (29%) in optB88-vdW and 0.29 (25%) in RPBE. In rev-vdW-DF2, all of them were too strong. RPBE's error is mostly that of NH₃ and two alkanes, which it binds too weakly or not at all. In rev-vdW-DF2, 7 differences between them of over 0.2 eV (0.61 on average) were 25% off, and 100% had the right sign. So rev-vdW-DF2 missed our pass mark (0.2 eV and 25%, with differences under 50% off and 85% right in sign). Trends between faces are barely tested. No measured case had a halogen, a precursor or a large ligand, or was on Mo or a compound."], "members": [{"member": "Co(0001)", "rev-vdW-DF2": -0.6, "r²SCAN+rVV10": -0.59, "optB88-vdW": -0.55, "RPBE": -0.6}, {"member": "CoAl(110)", "rev-vdW-DF2": -0.24, "r²SCAN+rVV10": -0.15, "optB88-vdW": -0.26, "RPBE": -0.37}, {"member": "CoSi₂(110)", "rev-vdW-DF2": 0.28, "r²SCAN+rVV10": 0.23, "optB88-vdW": 0.37, "RPBE": -0.1}, {"member": "CoSi₂(111)", "rev-vdW-DF2": 0.03, "r²SCAN+rVV10": -0.1, "optB88-vdW": 0.05, "RPBE": -0.13}, {"member": "CsCl-type RuSi(110)", "rev-vdW-DF2": 0.17, "r²SCAN+rVV10": 0.17, "optB88-vdW": 0.2, "RPBE": 0.28}, {"member": "Ir(100)", "rev-vdW-DF2": -0.72, "r²SCAN+rVV10": -0.84, "optB88-vdW": -0.66, "RPBE": -0.76}, {"member": "Ir(111)", "rev-vdW-DF2": -0.39, "r²SCAN+rVV10": -0.49, "optB88-vdW": -0.33, "RPBE": -0.32}, {"member": "Ir(211)", "rev-vdW-DF2": -0.32, "r²SCAN+rVV10": -0.39, "optB88-vdW": -0.24, "RPBE": -0.21}, {"member": "IrAl(110)", "rev-vdW-DF2": 0.01, "r²SCAN+rVV10": 0.07, "optB88-vdW": -0.03, "RPBE": 0.05}, {"member": "IrSi(011)", "rev-vdW-DF2": 0.31, "r²SCAN+rVV10": 0.24, "optB88-vdW": 0.32, "RPBE": 0.21}, {"member": "Mo(110)", "rev-vdW-DF2": -0.69, "r²SCAN+rVV10": -0.75, "optB88-vdW": -0.66, "RPBE": -0.82}, {"member": "Ni(111)", "rev-vdW-DF2": -0.65, "r²SCAN+rVV10": -0.65, "optB88-vdW": -0.57, "RPBE": -0.64}, {"member": "NiAl(100)", "rev-vdW-DF2": -0.22, "r²SCAN+rVV10": -0.33, "optB88-vdW": -0.24, "RPBE": -0.24}, {"member": "NiAl(110)", "rev-vdW-DF2": -0.2, "r²SCAN+rVV10": -0.42, "optB88-vdW": -0.04, "RPBE": 0.1}, {"member": "NiSi(010)", "rev-vdW-DF2": 0.06, "r²SCAN+rVV10": -0.05, "optB88-vdW": 0.07, "RPBE": 0.09}, {"member": "NiSi(111)", "rev-vdW-DF2": -0.48, "r²SCAN+rVV10": -0.61, "optB88-vdW": -0.51, "RPBE": -0.47}, {"member": "NiSi₂(111)", "rev-vdW-DF2": 0.22, "r²SCAN+rVV10": 0.17, "optB88-vdW": 0.15, "RPBE": 0.07}, {"member": "Ni₂Al₃(10-11)", "rev-vdW-DF2": -0.25, "r²SCAN+rVV10": -0.23, "optB88-vdW": -0.32, "RPBE": -0.26}, {"member": "Rh(100)", "rev-vdW-DF2": -0.78, "r²SCAN+rVV10": -0.87, "optB88-vdW": -0.73, "RPBE": -0.82}, {"member": "Rh(111)", "rev-vdW-DF2": -0.62, "r²SCAN+rVV10": -0.71, "optB88-vdW": -0.53, "RPBE": -0.53}, {"member": "Rh(211)", "rev-vdW-DF2": -0.31, "r²SCAN+rVV10": -0.38, "optB88-vdW": -0.23, "RPBE": -0.23}, {"member": "Ru(0001)", "rev-vdW-DF2": -0.73, "r²SCAN+rVV10": -0.8, "optB88-vdW": -0.66, "RPBE": -0.6}, {"member": "Ru(10-11)", "rev-vdW-DF2": -0.65, "r²SCAN+rVV10": -0.69, "optB88-vdW": -0.6, "RPBE": -0.59}, {"member": "Ru(10-15)", "rev-vdW-DF2": -0.4, "r²SCAN+rVV10": -0.42, "optB88-vdW": -0.32, "RPBE": -0.3}, {"member": "RuAl(100)", "rev-vdW-DF2": -0.05, "r²SCAN+rVV10": -0.01, "optB88-vdW": -0.1, "RPBE": -0.2}, {"member": "RuAl(110)", "rev-vdW-DF2": -0.39, "r²SCAN+rVV10": -0.6, "optB88-vdW": -0.29, "RPBE": -0.32}, {"member": "δ-Ni₂Si(100)", "rev-vdW-DF2": 0.24, "r²SCAN+rVV10": 0.22, "optB88-vdW": 0.29, "RPBE": 0.23}], "agreement": {"margin": 0.05, "all methods but RPBE": {"on_each_member's_sign": {"agree": 22, "disagree": 0, "too_close_to_tell": 5}, "on_each_pair's_order": {"agree": 290, "disagree": 10, "too_close_to_tell": 51}}, "all methods": {"on_each_member's_sign": {"agree": 21, "disagree": 2, "too_close_to_tell": 4}, "on_each_pair's_order": {"agree": 269, "disagree": 26, "too_close_to_tell": 56}}, "r²SCAN+rVV10 against rev-vdW-DF2": {"on_each_member's_sign": {"agree": 23, "disagree": 0, "too_close_to_tell": 4}, "on_each_pair's_order": {"agree": 304, "disagree": 1, "too_close_to_tell": 46}, "mean_difference": -0.0596, "mean_absolute_difference_as_percent_of_the_mean_size": 20.5, "mean_absolute_difference_in_changes_between_members_as_percent_of_their_mean_size": 20.5}, "optB88-vdW against rev-vdW-DF2": {"on_each_member's_sign": {"agree": 23, "disagree": 0, "too_close_to_tell": 4}, "on_each_pair's_order": {"agree": 305, "disagree": 3, "too_close_to_tell": 43}, "mean_difference": 0.0352, "mean_absolute_difference_as_percent_of_the_mean_size": 15.5, "mean_absolute_difference_in_changes_between_members_as_percent_of_their_mean_size": 16.0}, "RPBE against rev-vdW-DF2": {"on_each_member's_sign": {"agree": 22, "disagree": 2, "too_close_to_tell": 3}, "on_each_pair's_order": {"agree": 289, "disagree": 11, "too_close_to_tell": 51}, "mean_difference": -0.00407, "mean_absolute_difference_as_percent_of_the_mean_size": 25.3, "mean_absolute_difference_in_changes_between_members_as_percent_of_their_mean_size": 34.7}}}, {"quantity": "the barrier, as the rise from the reactants to the highest of them, the top and the products, in eV", "methods_and_checks": ["Plane-wave PAW DFT. rev-vdW-DF2 made the structures and vibrations, from starts that learned potentials proposed, and r²SCAN+rVV10, optB88-vdW and RPBE are single points on those structures. optB88-vdW is close kin to rev-vdW-DF2, so their agreement shows little, and RPBE has no dispersion, so it binds large fragments too weakly. A star marks what is adsorbed. Each fragment is alone in its cell on a clean face, where a film that grows is crowded and rough. Energies are electronic, with no zero-point energy unless they say so. Against 15 barriers of small molecules on Ru, Rh, Ir and NiAl, derived from measurements (three are those of functionals that match molecular beams, one of them RPBE), the mean absolute error was 0.41 eV (46% of the mean size) in rev-vdW-DF2, 0.50 (55%) in r²SCAN+rVV10, 0.35 (39%) in optB88-vdW and 0.16 (18%) in RPBE. On average rev-vdW-DF2 put the 7 from the gas 0.56 eV (77%) too low, the 5 splittings on the surface 0.29 eV (31%) too low and the 3 recombinations 0.28 eV (22%) too high. In rev-vdW-DF2, 29 differences between them of over 0.2 eV (0.87 on average) were 58% off, and 86% had the right sign. So rev-vdW-DF2 missed our pass mark (0.2 eV and 25%, with differences under 50% off and 85% right in sign). RPBE met it. Trends between faces are barely tested. No measured case had a halogen, a precursor or a large ligand, or was on Mo or a silicide."], "members": [{"member": "Co(0001)", "rev-vdW-DF2": 0.26, "r²SCAN+rVV10": 0.35, "optB88-vdW": 0.35, "RPBE": 0.27}, {"member": "CoAl(110)", "rev-vdW-DF2": 0.6, "r²SCAN+rVV10": 0.73, "optB88-vdW": 0.59, "RPBE": 0.44}, {"member": "CoSi₂(110)", "rev-vdW-DF2": 0.78, "r²SCAN+rVV10": 0.79, "optB88-vdW": 0.88, "RPBE": 0.83}, {"member": "CoSi₂(111)", "rev-vdW-DF2": 0.82, "r²SCAN+rVV10": 0.94, "optB88-vdW": 0.74, "RPBE": 0.49}, {"member": "CsCl-type RuSi(110)", "rev-vdW-DF2": 0.88, "r²SCAN+rVV10": 0.95, "optB88-vdW": 0.89, "RPBE": 0.87}, {"member": "Ir(100)", "rev-vdW-DF2": 0.33, "r²SCAN+rVV10": 0.28, "optB88-vdW": 0.4, "RPBE": 0.39}, {"member": "Ir(111)", "rev-vdW-DF2": 0.65, "r²SCAN+rVV10": 0.6, "optB88-vdW": 0.76, "RPBE": 0.71}, {"member": "Ir(211)", "rev-vdW-DF2": 0.68, "r²SCAN+rVV10": 0.67, "optB88-vdW": 0.78, "RPBE": 0.8}, {"member": "IrAl(110)", "rev-vdW-DF2": 1.01, "r²SCAN+rVV10": 1.05, "optB88-vdW": 1.07, "RPBE": 1.11}, {"member": "IrSi(011)", "rev-vdW-DF2": 0.74, "r²SCAN+rVV10": 0.72, "optB88-vdW": 0.85, "RPBE": 0.77}, {"member": "Mo(110)", "rev-vdW-DF2": 0.25, "r²SCAN+rVV10": 0.27, "optB88-vdW": 0.3, "RPBE": 0.28}, {"member": "Ni(111)", "rev-vdW-DF2": 0.27, "r²SCAN+rVV10": 0.27, "optB88-vdW": 0.38, "RPBE": 0.37}, {"member": "NiAl(100)", "rev-vdW-DF2": 1.0, "r²SCAN+rVV10": 0.97, "optB88-vdW": 1.01, "RPBE": 0.81}, {"member": "NiAl(110)", "rev-vdW-DF2": 0.51, "r²SCAN+rVV10": 0.58, "optB88-vdW": 0.51, "RPBE": 0.57}, {"member": "NiSi(010)", "rev-vdW-DF2": 0.98, "r²SCAN+rVV10": 1.01, "optB88-vdW": 0.96, "RPBE": 0.93}, {"member": "NiSi(111)", "rev-vdW-DF2": 0.67, "r²SCAN+rVV10": 0.68, "optB88-vdW": 0.69, "RPBE": 0.63}, {"member": "NiSi₂(111)", "rev-vdW-DF2": 1.08, "r²SCAN+rVV10": 1.11, "optB88-vdW": 1.08, "RPBE": 0.93}, {"member": "Ni₂Al₃(10-11)", "rev-vdW-DF2": 0.6, "r²SCAN+rVV10": 0.63, "optB88-vdW": 0.56, "RPBE": 0.48}, {"member": "Rh(100)", "rev-vdW-DF2": 0.13, "r²SCAN+rVV10": 0.08, "optB88-vdW": 0.21, "RPBE": 0.2}, {"member": "Rh(111)", "rev-vdW-DF2": 0.29, "r²SCAN+rVV10": 0.26, "optB88-vdW": 0.4, "RPBE": 0.36}, {"member": "Rh(211)", "rev-vdW-DF2": 0.55, "r²SCAN+rVV10": 0.55, "optB88-vdW": 0.65, "RPBE": 0.64}, {"member": "Ru(0001)", "rev-vdW-DF2": 0.26, "r²SCAN+rVV10": 0.31, "optB88-vdW": 0.33, "RPBE": 0.17}, {"member": "Ru(10-11)", "rev-vdW-DF2": 0.25, "r²SCAN+rVV10": 0.35, "optB88-vdW": 0.19, "RPBE": 0.02}, {"member": "Ru(10-15)", "rev-vdW-DF2": 0.53, "r²SCAN+rVV10": 0.57, "optB88-vdW": 0.6, "RPBE": 0.58}, {"member": "RuAl(100)", "rev-vdW-DF2": 0.63, "r²SCAN+rVV10": 0.68, "optB88-vdW": 0.59, "RPBE": 0.53}, {"member": "RuAl(110)", "rev-vdW-DF2": 0.46, "r²SCAN+rVV10": 0.26, "optB88-vdW": 0.58, "RPBE": 0.58}, {"member": "δ-Ni₂Si(100)", "rev-vdW-DF2": 0.83, "r²SCAN+rVV10": 0.8, "optB88-vdW": 0.91, "RPBE": 0.85}], "agreement": {"margin": 0.05, "all methods but RPBE": {"on_each_member's_sign": {"agree": 27, "disagree": 0}, "on_each_pair's_order": {"agree": 265, "disagree": 18, "too_close_to_tell": 68}}, "all methods": {"on_each_member's_sign": {"agree": 26, "disagree": 0, "too_close_to_tell": 1}, "on_each_pair's_order": {"agree": 245, "disagree": 36, "too_close_to_tell": 70}}, "r²SCAN+rVV10 against rev-vdW-DF2": {"on_each_member's_sign": {"agree": 27, "disagree": 0}, "on_each_pair's_order": {"agree": 283, "disagree": 5, "too_close_to_tell": 63}, "mean_difference": 0.0156, "mean_absolute_difference_as_percent_of_the_mean_size": 8.5, "mean_absolute_difference_in_changes_between_members_as_percent_of_their_mean_size": 22.5}, "optB88-vdW against rev-vdW-DF2": {"on_each_member's_sign": {"agree": 27, "disagree": 0}, "on_each_pair's_order": {"agree": 289, "disagree": 2, "too_close_to_tell": 60}, "mean_difference": 0.0452, "mean_absolute_difference_as_percent_of_the_mean_size": 10.7, "mean_absolute_difference_in_changes_between_members_as_percent_of_their_mean_size": 21.5}, "RPBE against rev-vdW-DF2": {"on_each_member's_sign": {"agree": 26, "disagree": 0, "too_close_to_tell": 1}, "on_each_pair's_order": {"agree": 270, "disagree": 18, "too_close_to_tell": 63}, "mean_difference": -0.0159, "mean_absolute_difference_as_percent_of_the_mean_size": 15.6, "mean_absolute_difference_in_changes_between_members_as_percent_of_their_mean_size": 40.7}}}]}